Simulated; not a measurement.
{"formula": "Y3P2Se", "space_group": "P-3m1", "property": "Bader charges", "method": {"name": "r²SCAN, with Bader's analysis of the density", "program": "our DFT code", "known_error": "In our tests on over 100 crystals, our DFT code's and VASP's mean charges of an element differed by 0.01 e in the median, and by about 0.3 e at most, in perchlorates, where our DFT code's match a calculation with all the electrons."}, "notes": ["A Bader charge is not an oxidation state: in a salt it's usually smaller, and in an alloy it also counts how the atoms share the space.", "Our own script averages the atoms' charges, and gives any maximum of the density on a bond between two like atoms of a non-metal or metalloid to those atoms.", "Electrons between the atoms, as in an electride, count as an atom's unless the density has a maximum there."], "structure": {"cell": {"a": 4.028, "c": 9.948}, "sites": [["Y", "1a", 0, 0, 0], ["Y", "2d", "1/3", "2/3", 0.3146], ["P", "2d", "1/3", "2/3", 0.8348], ["Se", "1b", 0, 0, 0.5]], "relaxed_in": "r²SCAN", "starting_structure": "a calculated one from the Open Quantum Materials Database"}, "values": {"mean_charges_e": {"Y": 1.81, "P": -1.98, "Se": -1.48}, "mean_basin_volumes_Å3": {"Y": 15.3, "P": 30.6, "Se": 32.5}}, "ground_state": {"method": "r²SCAN", "program": "our DFT code", "energy_above_hull_meV_per_atom": 0, "magnetic_order": "none"}, "run_times": {"this_property": ["Our DFT code, r²SCAN single point with Bader charges (6 atoms, 576 k-points): 12 s on 4 vCPUs (AMD EPYC)."]}}